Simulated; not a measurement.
{"formula": "VSe2", "space_group": "C2/m", "property": "band gap", "method": {"name": "HSE06, without phonons or spin–orbit coupling", "program": "dft", "known_error": "In our tests HSE06 left no gap in two magnets that are measured to have one of about 1 eV or more."}, "notes": ["The calculation keeps the crystal's symmetry, so it could miss a gap that needs orbitals or charges to order, or atoms to pair.", "The remaining notes are on the crystal's structure and ground state.", "Without a U, r²SCAN+rVV10 can turn an insulating sulfide or selenide with moments into a metal, as r²SCAN did GaV₄S₈ in our tests, though most such metals had no gap in HSE06 either.", "r²SCAN+rVV10 can give a metal moments that are too large, or that the real one lacks, and can choose the wrong order."], "values": {"band_gap_eV": 0.0}, "structure": {"cell": {"a": 5.83, "b": 3.465, "c": 6.11, "beta": 90.21}, "sites": [["V", "2a", 0, 0, 0], ["Se", "4i", 0.3327, 0, 0.7496]], "relaxed_in": "r²SCAN+rVV10", "starting_structure": "a guess, made by putting other elements into a known structure and scaling its cell"}, "ground_state": {"method": "r²SCAN+rVV10", "program": "dft", "energy_above_hull_meV_per_atom": 10, "band_gap_eV": 0.0, "magnetic_order": "ferromagnetic"}, "notes_on_the_results": {"notes": ["Neither spin has a gap at the Fermi level in HSE06.", "The remaining notes are on the crystal's structure and ground state.", "The crystal's relaxation began in space group C2/m with 9 atoms in the primitive cell, and ended within 0.03 Å of a smaller cell in that group."]}, "run_times": {"this_property": ["HSE06 single point with band energies, 2 runs (3 atoms, 256 k-points, bands at 4 k-points, spin-polarised): 19 to 70 s each on 16 vCPUs.", "PBEsol+U single point, 6 runs (3 atoms, 50 k-points, spin-polarised): 5 to 8 s each on 4 vCPUs (Intel Xeon), summing to 42 s.", "PBEsol+U search for the lowest filling of the orbitals (3 atoms, 50 k-points, spin-polarised, light settings): 21 s on 4 vCPUs (Intel Xeon).", "Together these used 28 vCPU-minutes."]}}